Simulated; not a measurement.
{"formula": "Fe3Rh3Si2", "space_group": "R3m", "property": "electric field gradients and quadrupole couplings", "method": {"name": "r²SCAN", "program": "dft", "known_error": "In our tests on 74 crystals, none a known magnet or with a U, 83 quadrupole couplings lay typically 10% from the measured ones, but small ones can be far off, and in four salts with nearly degenerate d orbitals Fe's Mössbauer splittings were mostly 1.6 to 3 times too large."}, "notes": ["The gradients are for atoms at rest. Vzz is the tensor's principal value of largest size. A site's number counts its element's sites in the structure's order.", "The gradients are those of the magnetic state, whose order, uneven filling of the orbitals or slight distortion can give a site a gradient or an asymmetry that the structure's symmetry forbids. Where it makes a site's atoms differ, the largest is given.", "The remaining notes are on the crystal's structure and ground state.", "r²SCAN puts the magnetic metals Cr, Fe and Co too low in energy beside many of their compounds, so one that has been made can seem unstable, most of all where that element is among its competing phases.", "r²SCAN can give a metal moments that are too large, or that the real one lacks, and can choose the wrong order."], "values": {"sites": {"Fe1": {"Vzz_1e21_V_per_m2": -1.39, "asymmetry": 0.0, "Vzz_axis": "along c (along its bonds to Fe and Rh)"}, "Fe2": {"Vzz_1e21_V_per_m2": 0.42, "asymmetry": 0.0, "Vzz_axis": "along c (along its bonds to Fe and Si)"}, "Fe3": {"Vzz_1e21_V_per_m2": 1.04, "asymmetry": 0.0, "Vzz_axis": "along c (towards a neighbouring Rh)"}, "Rh1": {"Vzz_1e21_V_per_m2": -1.01, "asymmetry": 0.0}, "Rh2": {"Vzz_1e21_V_per_m2": -0.89, "asymmetry": 0.0}, "Rh3": {"Vzz_1e21_V_per_m2": 0.2, "asymmetry": 0.0}, "Si1": {"Vzz_1e21_V_per_m2": 0.55, "asymmetry": 0.0}, "Si2": {"Vzz_1e21_V_per_m2": -0.4, "asymmetry": 0.0}}}, "structure": {"cell": {"a": 4.136, "c": 20.348}, "sites": [["Fe", "3a", 0, 0, 0], ["Fe", "3a", 0, 0, 0.1203], ["Fe", "3a", 0, 0, 0.4922], ["Rh", "3a", 0, 0, 0.3684], ["Rh", "3a", 0, 0, 0.62], ["Rh", "3a", 0, 0, 0.8725], ["Si", "3a", 0, 0, 0.2427], ["Si", "3a", 0, 0, 0.7486]], "relaxed_in": "r²SCAN", "starting_structure": "a guess, made by putting other elements into another crystal's structure, and relaxing or resizing it with learned potentials"}, "ground_state": {"method": "r²SCAN", "program": "dft", "energy_above_hull_meV_per_atom": 52, "magnetic_order": "ferromagnetic"}, "notes_on_the_results": {"notes": ["By Löwdin's projections, Fe1's d orbitals hold 6.49 electrons, and dxy + dx²−y² − (dxz + dyz)/2 − dz² is −0.11, with z along the axis of Vzz; Fe2's d orbitals hold 6.92 electrons, and dxy + dx²−y² − (dxz + dyz)/2 − dz² is +0.03, with z along the axis of Vzz; Fe3's d orbitals hold 6.53 electrons, and dxy + dx²−y² − (dxz + dyz)/2 − dz² is +0.09, with z along the axis of Vzz. These counts move charge from anions to cations, so they compare only between sites with like neighbours, and to about 0.03 electron. A positive imbalance makes Vzz more positive, but uneven p orbitals, which aren't counted, often outweigh it.", "At Rh1, Rh2, Rh3, Si1 and Si2, a coarser mesh of k-points may change the gradient by up to a quarter, or by 0.04 × 10²¹ V/m² where it is small."]}, "run_times": {"this_property": ["r²SCAN single point with electric field gradients, 2 runs (8 atoms, spin-polarised): 41 s (2,048 k-points) and 60 s (4,000 k-points) on 16 vCPUs (AMD EPYC).", "r²SCAN single point (8 atoms, 864 k-points, spin-polarised): 2.2 min on 4 vCPUs (Intel Xeon).", "Together these used 36 vCPU-minutes."]}}